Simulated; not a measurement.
{"formula": "Ti3RhC", "space_group": "Imma", "property": "optical response and colour of a metal", "method": {"name": "r²SCAN", "program": "dft", "known_error": "In our tests on 21 metals, its reflectance near 633 nm missed the measured one by 4 percentage points in the median, but by 19 to 28 in copper, TiN and AuAl₂, and in an earlier test by 38 in VN."}, "notes": ["The spectrum is that of independent particles, without local fields or spin–orbit coupling. The free electrons' damping isn't calculated, but taken as 0.1 eV. The transitions between bands are smeared by 0.1 eV, and their lifetimes, which would smooth peaks and dips, are left out.", "A reflectance is a flat surface's at normal incidence, and the colour is that of its mirror reflection in daylight. They and ε are means over polarisations. The film is free-standing and has that mean ε, and the sunlight is AM1.5G. The sphere is far smaller than the wavelength, and a value for a range is a mean over photon energy. The dip is the lowest clear local minimum from 390 to 750 nm, and its place is only rough.", "The lowest plasmon is taken as the first energy at which ε₁ rises through zero with an ε₂ under 2, or under 5 if that zero is sharp. The strongest peak of energy loss can lie far higher. Over 8 eV ε₁ often grazes zero, so the plasmon can be many eV wide, and another zero could have counted. Its energy hasn't been tested against measurement."], "structure": {"cell": {"a": 5.863, "b": 8.181, "c": 5.85}, "sites": [["Ti", "4e", 0, 0.25, 0.0909], ["Ti", "8g", 0.25, 0.5493, 0.25], ["Rh", "4e", 0, 0.25, 0.5077], ["C", "4a", 0, 0, 0]], "relaxed_in": "r²SCAN", "starting_structure": "a calculated one from the Open Quantum Materials Database"}, "values": {"unscreened_plasma_energy_of_free_electrons_eV": 3.36, "least_unscreened_plasma_energy_over_polarisations_eV": 3.25, "polarisation_of_plasmon_and_onset": "none, as they are those of the mean ε", "lowest_plasmon_eV": 11.65, "interband_onset_eV": null, "reflectance_percent": {"450 nm": 47, "550 nm": 46, "633 nm": 49, "650 nm": 49}, "permittivity_at_633_nm": {"ε1": 7.1, "ε2": 20}, "dip_in_reflectance": {"wavelength_nm": 510, "reflectance_percent": 44}, "interband_ε2": {"0.5 eV": 35, "0.75 eV": 26, "1 eV": 34, "1.25 eV": 28, "1.5 eV": 20, "2 eV": 20, "3 eV": 20, "5 eV": 10}, "colour_CIELAB": {"L*": 74, "a*": 4, "b*": 0, "C*": 5}, "sunlight_absorbed_by_an_opaque_piece_percent": 48, "daylight_through_a_10_nm_film_percent": 26, "width_of_hyperbolic_range_eV": 0.0, "absorption_of_a_small_sphere_in_water_um2_per_um3": {"400 to 700 nm": 11, "700 to 1350 nm": 5.4}, "mean_interband_ε2_from_800_to_2500_nm": 28}, "ground_state": {"method": "r²SCAN", "program": "dft", "energy_above_hull_meV_per_atom": 68, "magnetic_order": "none"}, "notes_on_the_results": {"notes": ["The free electrons' plasma energy is 3.36 eV (3.5 along a, 3.2 along b and 3.3 along c). The mean ε₁ first rises through zero at 0.69 eV, but with an ε₂ of 31 that is too damped to count as a plasmon. The lowest zero that is sharp, or has little loss, is the plasmon at 11.65 eV.", "Up to 8 eV, the mean ε₂ of the transitions between bands has a local peak of 20 at 3.1 eV. It is already over 1 at 0.3 eV, the lowest energy that is looked at, so no onset is given. A clear window, in which it stays under 1 just above the plasmon, is looked for only where the plasmon lies under 5 eV.", "At 633 nm, depending on the polarisation, it reflects 50% along a, 47% along b and 51% along c, a contrast of 4 points.", "The absorption of a small sphere of it in water has no strong, clear peak between 0.5 and 5 eV, but rises to 52 μm² per μm³ by 5 eV. The sphere's plasmon needs ε₁ near −3.5 and a small ε₂.", "From 1.19 eV to 1.65 eV, ε₁ is negative for one polarisation and positive for another, and that is the widest of several such stretches. But to count as hyperbolic it has to be larger in size than ε₂ in both, and no such range is 0.05 eV wide. Within that stretch it comes nearest at 1.48 eV, where ε is 3.9 + 19i along a, 6.1 + 18i along b and −2.9 + 26i along c."]}, "run_times": {"this_property": ["r²SCAN single point with independent-particle optics (10 atoms, 432 k-points, 143 bands, k·p interpolation between the k-points): 2.5 min on 4 vCPUs (Intel Xeon)."]}}